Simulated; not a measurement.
{"formula": "Fe3AlC", "space_group": "R-3m", "property": "phonon-limited electrical resistivity", "method": {"name": "An attempt at harmonic phonons and their coupling to each spin's electrons by linear response in PBEsol, without spin–orbit coupling, and then at the Boltzmann equation with the spins held as they came out, whose result our own script scales to the converged plasma energies", "program": "dft", "known_error": "It leaves out magnons and disorder of the spins, and in our tests it gave 0.24 to 0.79 times the measured resistivities of seven magnets that are ordered at 300 K, and Fe's current a polarisation of 21%, against 77% measured in a film (arXiv:2412.20531). Those runs had passed the checks that this one failed."}, "notes": ["Those differ slightly, which adds to the error of any difference between the runs, and can by itself fail a check.", "Magnons and disorder of the spins are left out. They add to the resistivity and mix the two spins' currents, the more so the nearer the ordering temperature is, which isn't calculated here.", "These numbers are for spins that are held in order, which can itself make directions differ. If the real crystal orders only below 300 K, or not at all, then at 300 K its current isn't polarised, and any disordered moments may scatter more than the phonons do.", "It's in PBEsol since we don't run r²SCAN's linear response on magnets.", "The remaining notes are on the crystal's structure and ground state.", "r²SCAN puts the magnetic metals Cr, Fe and Co too low in energy beside many of their compounds, so one that has been made can seem unstable, most of all where that element is among its competing phases.", "r²SCAN can give a metal moments that are too large, or that the real one lacks, and can choose the wrong order."], "caution": "Some of these results are doubtful; see the notes after them.", "structure": {"cell": {"a": 5.303, "c": 6.837}, "sites": [["Fe", "9d", 0.5, 0, 0.5], ["Al", "3b", 0, 0, 0.5], ["C", "3a", 0, 0, 0]], "relaxed_in": "r²SCAN", "starting_structure": "a calculated one from the Materials Project"}, "values": {"resistivity_300K_microohm_cm": null}, "ground_state": {"method": "r²SCAN", "program": "dft", "energy_above_hull_meV_per_atom": 118, "magnetic_order": "antiferromagnetic"}, "notes_on_the_results": {"notes": ["No value is given. PBEsol loses or turns 100% of its moments, so the response would be of another state than the ground state's. Either state may be the real one.", "The run's numbers follow all the same. They may be far off.", "The DFT code relaxed the crystal again in PBEsol, starting from the ground state's magnetic order, where its volume is 9.7% smaller, its cell's proportions change by 5% and its space group becomes Pm-3m. The moments within its atoms' spheres are 77% below the ground state's, and its net moment is 1.43 μB per formula unit, against the ground state's 0.00. Linear response gave its harmonic phonons and their coupling to each spin's electrons, on a mesh that stands for a supercell 13 Å wide.", "With the spins held as they came out, the Boltzmann equation gives a perfect crystal 68.8 μΩ cm from phonons at 300 K. The mean free path, weighted by the current, is 1.78 nm. That is so short that a real crystal's resistivity would begin to saturate.", "Carriers, in PBEsol: those of one spin have a plasma energy of 2.33 eV and 0.35 states per eV per atom, with λ = 0.62 and λ_tr = 0.62. Those of the other have a plasma energy of 2.41 eV and 0.73 states per eV per atom, with λ = 1.05 and λ_tr = 0.88. λ_tr counts each collision by how much it turns the current.", "By Ziman's formula, each spin's conductivity goes as its plasma energy squared over λ_tr. If only phonons scatter, and no collision flips a spin, the current's spin polarisation is then 14% in size, and has no sign, since neither spin is clearly the majority.", "By Drude's formula, the resistivity is scaled from the plasma energies on the Fermi surface's mesh to the converged ones. On half as many points along each axis of that mesh, it differs by 3%. For any spin that carries much of the current, the full mesh's density of states is within 3% of the converged one. The phonons' own mesh wasn't refined. At q = (0.25, 0.25, 0.25) in the reciprocal axes of the cell that it relaxes to, in another space group, where a distortion would double the magnetic cell, the phonons are merely interpolated, so an instability there could be missed.", "The remaining notes are on the crystal's structure and ground state.", "The crystal's relaxation began in space group Pm-3m with 5 atoms in the primitive cell, and didn't keep that symmetry."]}, "run_times": {"this_property": ["PBEsol single point, 2 runs (10 atoms): 5 s (108 k-points, spin-polarised) and 5 s (1,024 k-points) on 4 vCPUs (Intel Xeon).", "PBEsol relaxation, 2 runs (10 atoms, 7×7×7 k-mesh): 6 s (2 steps) and 31 s (spin-polarised, 10 steps) on 4 vCPUs (Intel Xeon).", "PBEsol single point, 2 runs (10 atoms, 1,024 k-points, spin-polarised): 14 to 62 s each on 16 vCPUs (AMD EPYC).", "PBEsol DFPT electron–phonon coupling with its ground state and Boltzmann resistivity (10 atoms, 432 k-points, 16-point q-mesh, 8,192-point fine k- and q-mesh, spin-polarised): 15 min on 60 vCPUs (Intel Xeon).", "Together these used 16 vCPU-hours."]}}